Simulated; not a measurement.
{"formula": "AgCrMo2O8", "space_group": "P-3m1", "property": "electronic permittivity and Born charges", "method": {"name": "HSE06 perturbation theory, with the ions held, on the structure from r²SCAN+U (U = 1 eV on Cr and 2.7 eV on Mo), in its magnetic order and averaged over that order's domains", "program": "dft", "known_error": "In our tests of HSE06 on 15 magnetic insulators, beside four in which it gave no value or didn't finish, the electronic permittivity was typically 6% from the measured one, and no crystal's mean error was much over 10%, except in two compounds of Eu, whose values were 20 and 51% too high."}, "notes": ["The indices and the reflectance, at normal incidence, hold well below the gap and above the vibrations, and the polarisability is by Clausius and Mossotti's relation. A single permittivity is a mean over directions, and the single index and the reflectance follow from the mean electronic permittivity. The principal indices are listed lowest first, and the birefringence is their spread.", "Tensors have x along a and y in the plane of a and b, and a Born tensor is that of the atom at its site's listed position, with a row for each direction of the field. An element's sites are numbered in the structure's order.", "The remaining notes are on the crystal's structure and ground state.", "In our tests on oxides, the gap in r²SCAN with a U missed measured ones by 0.5 eV on average, and was about as often too wide as too narrow.", "r²SCAN+U can choose the wrong magnetic order, or give one to a crystal that really has none."], "caution": "Some of these results are doubtful; see the notes after them.", "structure": {"cell": {"a": 5.656, "c": 6.336}, "sites": [["Ag", "1a", 0, 0, 0], ["Cr", "1b", 0, 0, 0.5], ["Mo", "2d", "1/3", "2/3", 0.2264], ["O", "2d", "1/3", "2/3", 0.9555], ["O", "6i", 0.1604, 0.8396, 0.3151]], "relaxed_in": "r²SCAN+U (U = 1 eV on Cr and 2.7 eV on Mo)", "starting_structure": "a calculated one from the Alexandria database"}, "values": {"electronic_permittivity": 3.85, "refractive_index": 1.96, "principal_refractive_indices": [1.865, 2.009, 2.009], "birefringence": 0.145, "reflectance_below_the_gap": 0.106, "electronic_polarisability_Å3_per_formula_unit": 20.4, "electronic_permittivity_tensor": [[4.04, 0, 0], [0, 4.04, 0], [0, 0, 3.48]], "born_charges_e": [{"site": "Ag", "mean": 1.45, "tensor": [[1.49, 0, 0], [0, 1.49, 0], [0, 0, 1.37]]}, {"site": "Cr", "mean": 4.77, "tensor": [[5.01, 0, 0], [0, 5.01, 0], [0, 0, 4.29]]}, {"site": "Mo", "mean": 4.65, "tensor": [[5.14, 0, 0], [0, 5.14, 0], [0, 0, 3.66]]}, {"site": "O1", "mean": -1.28, "tensor": [[-0.72, 0, 0], [0, -0.72, 0], [0, 0, -2.4]]}, {"site": "O2", "mean": -2.16, "tensor": [[-3.44, 1.54, 1.12], [1.54, -1.67, -0.65], [0.9, -0.52, -1.36]]}]}, "ground_state": {"method": "r²SCAN+U", "program": "dft", "energy_above_hull_meV_per_atom": 27, "magnetic_order": "antiferromagnetic"}, "notes_on_the_results": {"notes": ["The structure's stability wasn't tested in HSE06. In r²SCAN+U a vibration at Γ is imaginary, at 59i cm⁻¹."]}, "run_times": {"this_property": ["HSE06 single point (24 atoms, 18 k-points, spin-polarised): 15 s on 16 vCPUs (AMD EPYC).", "HSE06 DFPT permittivity and Born charges with their ground state (24 atoms, 18 k-points, further k-points of its own for the field's response, spin-polarised): 6.3 min on 32 vCPUs (Intel Xeon).", "Together these used 3.4 vCPU-hours."]}}